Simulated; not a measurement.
{"formula": "K2(H6TeO6)(SeO4)", "space_group": "C2/c", "property": "band gap", "method": {"name": "HSE06, without phonons or spin–orbit coupling, but for the values that name the coupling", "program": "dft", "known_error": "In our tests on crystals other than halides to which it gave 4 to 6 eV, HSE06 missed 14 measured band gaps by 0.4 eV on average, nearly always too narrow, and 28 edges of absorption by as much, either way."}, "notes": ["The change that spin–orbit coupling makes to the gap is from HSE06 made self-consistent with it.", "Coordinates of k are in the reciprocal axes of the conventional cell."], "values": {"band_gap_eV": 5.71, "gap_type": "indirect", "valence_top_at": "zone-boundary point k = (1, 0, 0)", "conduction_bottom_at": "Γ", "least_direct_gap_eV": 5.78, "least_direct_gap_at": "Γ", "band_gap_with_spin_orbit_eV": 5.71, "least_direct_gap_with_spin_orbit_eV": 5.78}, "structure": {"cell": {"a": 11.575, "b": 6.424, "c": 13.753, "beta": 105.98}, "sites": [["K", "8f", 0.1513, 0.1958, 0.6394], ["H", "8f", 0.0951, 0.4824, 0.4326], ["H", "8f", 0.1059, 0.015, 0.8927], ["H", "8f", 0.1618, 0.3009, 0.14], ["Te", "4c", 0.25, 0.25, 0], ["Se", "4e", 0, 0.2878, 0.25], ["O", "8f", 0.0342, 0.4343, 0.1629], ["O", "8f", 0.0982, 0.1113, 0.9474], ["O", "8f", 0.1175, 0.1407, 0.3001], ["O", "8f", 0.1713, 0.4834, 0.4873], ["O", "8f", 0.2326, 0.2208, 0.1353]], "relaxed_in": "r²SCAN", "starting_structure": "a calculated one from the Materials Project"}, "ground_state": {"method": "r²SCAN", "program": "dft", "energy_above_hull_meV_per_atom": 0, "band_gap_eV": 4.47, "band_gap_with_spin_orbit_eV": 4.47, "magnetic_order": "none"}, "notes_on_the_results": {"notes": ["The remaining notes are on the crystal's structure and ground state.", "The crystal's relaxation began in space group Cc with 40 atoms in the primitive cell, and ended within 0.03 Å of the higher symmetry of space group C2/c."]}, "run_times": {"this_property": ["HSE06 single point with band energies, 2 runs (40 atoms): 19 s (9 k-points, bands at 1 k-point) and 41 s (15 k-points, bands at 5 k-points) on 16 vCPUs (AMD EPYC).", "HSE06+SOC single point with band energies (40 atoms, 9 k-points, bands at 1 k-point): 58 s on 32 vCPUs (AMD EPYC).", "Together these used 47 vCPU-minutes."]}}